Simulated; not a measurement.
{"formula": "KPdPSe4", "space_group": "I4/mcm", "property": "spin–orbit splittings at the band edges", "method": {"name": "r²SCAN with spin–orbit coupling", "program": "dft", "known_error": "In our tests on 11 semiconductors with no atom heavier than tellurium, r²SCAN's split-off energies were typically 5% under the measured ones (in Carrier and Wei, arXiv:cond-mat/0403409), while its gaps are usually too narrow, and its spin splittings have had only one test against measurement (Sakano et al., arXiv:1205.3005)."}, "notes": ["The bands, and so the gap, were made self-consistent with spin–orbit coupling, with no atom moved.", "The crystal has an inversion, which with time reversal keeps every level twofold, so no band's spins are split.", "Coordinates of k are in the reciprocal axes of the conventional cell.", "The remaining notes are on the crystal's structure and ground state.", "The gap in r²SCAN+rVV10 is typically 20 to 30% too narrow, by our tests."], "values": {"r²SCAN_gap_without_the_coupling_eV": 1.24, "r²SCAN_gap_with_the_coupling_eV": 1.24, "valence_top_at": "zone-boundary point k = (0, 0, 1)", "conduction_bottom_at": "zone-boundary point k = (0.5, 0.5, 0)", "valence_spin_splitting_meV": 0, "valence_spin_splitting_coefficient_α_eV_Å": 0, "conduction_spin_splitting_meV": 0, "conduction_spin_splitting_coefficient_α_eV_Å": 0}, "structure": {"cell": {"a": 7.98, "c": 13.024}, "sites": [["K", "4a", 0, 0, 0.25], ["Pd", "4d", 0, 0.5, 0], ["P", "4b", 0, 0.5, 0.25], ["Se", "16l", 0.1477, 0.6477, 0.1376]], "relaxed_in": "r²SCAN+rVV10", "starting_structure": "a calculated one from the Open Quantum Materials Database"}, "ground_state": {"method": "r²SCAN+rVV10", "program": "dft", "energy_above_hull_meV_per_atom": 14, "magnetic_order": "none"}, "notes_on_the_results": {"notes": ["Without the coupling, neither edge is a threefold level that lies clear of the other bands, so no split-off energy is given."]}, "run_times": {"this_property": ["r²SCAN single point, 2 runs (14 atoms): 9 s (3×3×3 k-mesh) and 16 s (5×5×5 k-mesh) on 4 vCPUs (Intel Xeon).", "r²SCAN single point with band energies, 2 runs (14 atoms, 3×3×3 k-mesh): 7 s (bands at 7 k-points) and 26 s (bands at 23 k-points) on 4 vCPUs.", "r²SCAN+SOC single point with band energies (14 atoms, 3×3×3 k-mesh, with a search for the band edges over many further k-points): 12 s on 16 vCPUs (Intel Xeon).", "Together these used 7.1 vCPU-minutes."]}}